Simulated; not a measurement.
{"formula": "Zn3WN4", "space_group": "Pmn2_1", "property": "thermal expansion", "method": {"name": "the quasi-harmonic approximation to first order (Grüneisen's relation), by finite displacements in r²SCAN", "program": "The DFT code for the forces and stresses, with our own scripts for the phonons and their sums", "known_error": "In our test of r²SCAN on 31 insulators without moments, mostly simple and all bonded in three dimensions, the mean coefficient near 300 K was typically 9% from the measured one, and nine in ten were within 20%, while the seven whose axes were compared, all uniaxial, were typically 1 × 10⁻⁶/K off along an axis and 4 at worst, which a crystal that expands more may exceed."}, "notes": ["The phonons are frozen waves at one special wavevector, in a supercell of 64 atoms, with the crystal pulled and pushed by up to 0.8%.", "The modes and the stiffness are kept as at 0 K, so above 300 K a real crystal's coefficient usually rises further than these do.", "The full quasi-harmonic approximation, which lets the crystal soften as it swells and here, as a simplification, takes each frequency as a straight line in the strain, tends to overshoot in insulators.", "The listed modes are at the volume of 0 K, and their Grüneisen parameters are for pressure from all sides. A single mode's is less sure than a group's, above all at a low frequency.", "Left out are defects, melting and other changes of phase, and any anharmonicity beyond the modes' shift with strain.", "A mean coefficient is over the directions, and at one temperature unless a range is named. The bulk moduli are Reuss's bound. Those at 0 and 300 K are the static lattice's at those temperatures' volumes, so they have only the softening that comes from swelling. The modes are grouped by frequency, and their Grüneisen parameters are weighted by heat capacity. Those, the thermal pressures and any compliances are at the volume of 0 K with zero-point motion, and the mean coefficient is the thermal pressure over three times the modulus there.", "Wavevectors q are in the reciprocal axes of the conventional cell.", "The values leave out spin–orbit coupling.", "The remaining notes are on the crystal's structure and ground state.", "The gap in r²SCAN is typically 20 to 30% too narrow, by our tests."], "values": {"mean_linear_expansion_at_300_K_1e-6_per_K": 5.3, "expansion_by_axis_at_300_K_1e-6_per_K": {"a": 5.8, "b": 5.7, "c": 4.4}, "thermal_pressure_by_axis_at_300_K_MPa_per_K": {"a": 2.6, "b": 2.6, "c": 2.4}, "compliances_at_0_K_per_TPa": {"S11": 5.46, "S22": 5.53, "S33": 4.66, "S12": -2.08, "S13": -1.29, "S23": -1.28}, "mean_linear_expansion_by_temperature_1e-6_per_K": {"100 K": 1.5, "200 K": 3.9, "300 K": 5.3, "400 K": 6.1, "500 K": 6.5, "700 K": 6.9, "1000 K": 7.2, "1300 K": 7.3}, "mean_linear_expansion_from_300_to_1000_K_1e-6_per_K": 6.7, "fully_quasi_harmonic_expansion_at_300_K_1e-6_per_K": 5.4, "mean_gruneisen_parameter_at_300_K": 0.99, "mean_frequency_by_half_of_the_modes_cm-1": {"lower": 154, "upper": 575}, "gruneisen_parameter_by_half_of_the_modes": {"lower": 0.7, "upper": 1.6}, "part_of_mean_expansion_by_half_of_the_modes_1e-6_per_K": {"lower": 2.2, "upper": 3.1}, "thermal_pressure_at_300_K_MPa_per_K": 2.5, "zero_point_swelling_percent_of_volume": 0.67, "volume_at_300_K_Å3_per_atom": 12.29, "density_at_300_K_g_per_cm3": 7.37, "static_bulk_modulus_GPa": 162, "bulk_modulus_at_0_K_GPa": 158, "bulk_modulus_at_300_K_GPa": 156, "heat_capacity_at_constant_pressure_at_300_K_J_per_K_mol_atoms": 18.9, "specific_heat_at_300_K_J_per_g_K": 0.348, "calculated_wavevectors": [{"at": "q = (1/4, 1/4, 1/4)", "modes_as_cm-1_and_gruneisen_parameter": [[72, -0.4], [76, -0.2], [102, -0.5], [111, -0.2], [113, -0.1], [116, -0.1], [122, 0.2], [126, 0.2], [133, 0.5], [137, 0.6], [142, 0.7], [147, 0.6], [151, 0.6], [154, 0.7], [161, 0.9], [164, 0.8], [170, 0.86], [200, 1.56], [205, 1.58], [209, 1.7], [216, 1.67], [220, 1.74], [226, 1.36], [234, 1.34], [399, 2.23], [405, 2.17], [418, 2.05], [424, 2.0], [436, 1.9], [441, 2.0], [465, 1.68], [468, 1.64], [478, 1.53], [484, 1.61], [492, 1.55], [500, 1.52], [515, 1.44], [522, 1.42], [533, 1.36], [538, 1.34], [709, 0.97], [722, 0.96], [732, 0.91], [760, 0.86], [772, 0.84], [814, 0.77], [885, 0.59], [887, 0.59]]}]}, "structure": {"cell": {"a": 6.514, "b": 5.634, "c": 5.309}, "sites": [["Zn", "2a", 0, 0.1676, 0], ["Zn", "4b", 0.2487, 0.3324, 0.4993], ["W", "2a", 0, 0.83, 0.5], ["N", "2a", 0, 0.1433, 0.6163], ["N", "2a", 0, 0.8292, 0.1498], ["N", "4b", 0.2366, 0.6735, 0.6159]], "relaxed_in": "r²SCAN", "starting_structure": "a calculated one from the Materials Project"}, "ground_state": {"method": "r²SCAN", "program": "dft", "energy_above_hull_meV_per_atom": 0, "magnetic_order": "none"}, "notes_on_the_results": {"notes": ["As a check, a set that samples the zone more coarsely (2 special wavevectors, in supercells of up to 32 atoms) gives a mean coefficient of 5.4 × 10⁻⁶/K and a mean Grüneisen parameter of 1.01, both at 300 K. Along an axis the two sets' coefficients differ by up to 0.5 × 10⁻⁶/K. Both sets were chosen by the learned potentials PET-OMAD and PET-MAD, which give 4.9 and 5.4 × 10⁻⁶/K for the mean coefficient at 300 K, on structures that the potentials relaxed and DFT didn't.", "In the coarser set of wavevectors, the Grüneisen parameters of the groups of modes differ by up to 0.04, and their mean frequencies by up to 1%.", "Modes with a negative Grüneisen parameter cancel 4% of what the rest adds to the mean coefficient. In the coarser set that share is 3%.", "In DFT the crystal has no imaginary mode at the wavevectors that were calculated for these numbers, near the volume that zero-point motion gives it. It is stable throughout the zone in the learned potentials PET-OMAD, PET-MAD and PET-OMat, on structures that the potentials relaxed and DFT didn't.", "A separate calculation of its harmonic spectrum, by frozen waves, found no imaginary mode at its own wavevectors."]}, "run_times": {"this_property": ["The learned potential PET-OMAD, relaxation, and quasi-harmonic phonons in supercells (16-atom unit cell): 3.1 min on 4 vCPUs (AMD EPYC).", "The learned potential PET-MAD, relaxation, and quasi-harmonic phonons in supercells (16-atom unit cell): 4.0 min on 4 vCPUs (AMD EPYC).", "The learned potential PET-OMat, relaxation, and quasi-harmonic phonons in supercells (16-atom unit cell): 3.1 min on 4 vCPUs (AMD EPYC).", "r²SCAN single point, 42 runs (16 atoms, 120 k-points): 8 to 23 s each on 4 vCPUs, summing to 7.2 min.", "r²SCAN single point, 432 runs: from 8 s (32 atoms, 45 k-points) to 97 s (64 atoms, 24 k-points) on 16 vCPUs, summing to 4.2 h.", "Together these used 68 vCPU-hours."]}}